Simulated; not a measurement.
{"formula": "Ca2InAlF8", "space_group": "P2/m", "property": "spin–orbit splittings at the band edges", "method": {"name": "r²SCAN with spin–orbit coupling", "program": "dft", "known_error": "In our tests on 11 semiconductors with no atom heavier than tellurium, r²SCAN's split-off energies were typically 5% under the measured ones (in Carrier and Wei, arXiv:cond-mat/0403409), while its gaps are usually too narrow, and its spin splittings have had only one test against measurement (Sakano et al., arXiv:1205.3005)."}, "notes": ["The bands, and so the gap, were made self-consistent with spin–orbit coupling, with no atom moved.", "The crystal has an inversion, which with time reversal keeps every level twofold, so no band's spins are split.", "Coordinates of k are in the reciprocal axes of the conventional cell.", "The remaining notes are on the crystal's structure and ground state.", "The gap of a halide in r²SCAN is typically 25 to 35% too narrow, by our tests."], "values": {"r²SCAN_gap_without_the_coupling_eV": 2.44, "r²SCAN_gap_with_the_coupling_eV": 2.43, "valence_top_at": "zone-boundary point k = (0.5, 0.5, −0.5)", "conduction_bottom_at": "zone-boundary point k = (0.5, 0, 0)", "valence_spin_splitting_meV": 0, "valence_spin_splitting_coefficient_α_eV_Å": 0, "conduction_spin_splitting_meV": 0, "conduction_spin_splitting_coefficient_α_eV_Å": 0}, "structure": {"cell": {"a": 4.91, "b": 7.286, "c": 4.988, "beta": 90.58}, "sites": [["Ca", "2i", 0, 0.2583, 0], ["In", "1g", 0.5, 0, 0.5], ["Al", "1h", 0.5, 0.5, 0.5], ["F", "2m", 0.2268, 0, 0.8987], ["F", "2n", 0.244, 0.5, 0.7773], ["F", "4o", 0.3043, 0.326, 0.3283]], "relaxed_in": "r²SCAN", "starting_structure": "a calculated one from the Alexandria database"}, "ground_state": {"method": "r²SCAN", "program": "dft", "energy_above_hull_meV_per_atom": 118, "magnetic_order": "none"}, "notes_on_the_results": {"notes": ["Without the coupling, neither edge is a threefold level that lies clear of the other bands, so no split-off energy is given."]}, "run_times": {"this_property": ["r²SCAN+SOC single point with band energies (12 atoms, 60 k-points, with a search for the band edges over many further k-points): 13 s on 16 vCPUs (AMD EPYC)."]}}